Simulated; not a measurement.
{"formula": "GeSb2Te4", "space_group": "R3m", "property": "point defect", "of": {"defect": "interstitial H"}, "method": {"name": "r²SCAN+rVV10 supercell at one k-point, searched from several starting structures in PBEsol, corrected for its size, and set against HSE06's band edges", "program": "VASP 6.6.1, with our DFT code for the band edges and the permittivity, and pydefect 0.10.1 for the correction", "known_error": "This sort of defect wasn't checked systematically, but donors' levels deeper than 0.1 eV were 0.4 eV from measured ones on average, and anion vacancies' 0.6 eV; formation energies were 0.5 eV off for Schottky and Frenkel pairs, nearly all in halides, and a like calculation of neutral oxygen vacancies was 0.8 eV off."}, "notes": ["Charges from +1 to −1 were calculated, in a supercell of 49 atoms whose images lie 11.2 Å apart. There, at one mean-value k-point, away from Γ, VASP relaxed eleven defect structures with PBEsol, and then, with r²SCAN+rVV10, the best at each charge that the defect held. A relaxation stops, often at its first step in the second functional, once it is predicted to gain under 4 meV more in the first or 8 meV in the second, and that gain is counted. One that runs out of steps may have up to 50 meV left. The size correction (after Kumagai and Oba) uses a static permittivity of 23 to 141 by axis, from our DFT code's perturbation theory with r²SCAN. That functional gives this crystal a direct gap of only 0.33 eV, so the permittivity is a rough one, from a coarse k-mesh that avoids the points of high symmetry.", "H₂ is taken as no richer than at 1000 K and 1 bar, and all else is at 0 K.", "The remaining notes are on the crystal's structure and ground state.", "Without spin–orbit coupling, a narrow gap in r²SCAN+rVV10 of a compound of Sb, Te, Hg or Tl can be too wide as well as too narrow.", "With spin–orbit coupling a gap in r²SCAN+rVV10 is usually too narrow, so it needn't be nearer the real one than the gap without."], "caution": "Some of these results are doubtful; see the notes after them.", "structure": {"cell": {"a": 4.223, "c": 42.779}, "sites": [["Ge", "3a", 0, 0, 0], ["Sb", "3a", 0, 0, 0.2422], ["Sb", "3a", 0, 0, 0.4816], ["Te", "3a", 0, 0, 0.1081], ["Te", "3a", 0, 0, 0.3663], ["Te", "3a", 0, 0, 0.6164], ["Te", "3a", 0, 0, 0.8624]], "relaxed_in": "r²SCAN+rVV10", "starting_structure": "a calculated one from the Materials Project"}, "values": {"host_band_gap_eV": 0.4, "stable_charges": [1, -1], "further_charges_may_be_stable": true, "transition_levels": [{"charges": "+1/-1", "above_valence_band_eV": 0.05, "below_conduction_band_eV": 0.35}], "formation_energy_with_fermi_level_at_valence_band_top_eV": {"+1": 1.67, "-1": 1.77}, "formation_energy_with_fermi_level_in_mid_gap_eV": 1.57, "growth_for_these_energies": {"favours_the_defect": "most", "chemical_potentials_from_elements_at_0_K_eV": {"H": -0.71}, "in_equilibrium_with": ["H₂ gas at 1000 K and 1 bar"]}}, "ground_state": {"method": "r²SCAN+rVV10", "program": "our DFT code", "energy_above_hull_meV_per_atom": 17, "magnetic_order": "none"}, "notes_on_the_results": {"notes": ["Aligned by the mean electrostatic potential, HSE06's valence-band top lies 0.06 eV below r²SCAN+rVV10's, and its conduction-band bottom 0.08 eV above r²SCAN+rVV10's, whose gap is 0.26 eV with the supercell's settings. Spin–orbit coupling is left out, and may narrow that gap by up to a few tenths of an eV. Unless it is said below, a deep level stays put while those edges move, so its depth changes by that edge's shift.", "The level (+1/−1) takes more than one electron at once, but there the charge 0 lies 0.05 eV higher by a hydrogen-like estimate, so near that a negative U isn't shown.", "At a charge of +1, it has 1 Te at 1.69 Å. At a charge of −1, it has 1 Te at 1.75 Å.", "H is bonded at −1 as it is at +1, so it isn't a hydride there, and the two electrons are on the host.", "The level (+1/−1) lies so near the valence-band top that the charge +1 may not be stable. Only its likeliest places were calculated, so a lower one may have been missed. Only the nearest neighbours are listed, so longer bonds may be left out.", "The remaining notes are on the crystal's structure and ground state.", "The crystal's relaxation moved far from the starting structure.", "Another structure of this formula, one from Alexandria in space group R-3m, lies 9 meV per atom below the crystal."]}, "run_times": {"this_property": ["Our DFT code, r²SCAN single point, 2 runs (7 atoms): 5 s (49 k-points) and 11 s (196 k-points) on 4 vCPUs (AMD EPYC).", "Our DFT code, r²SCAN single point with band energies, 7 runs (7 atoms): from 9 s (100 k-points, bands at 4 k-points) to 18 s (121 k-points, bands at 88 k-points) on 4 vCPUs (AMD EPYC), summing to 84 s.", "Our DFT code, HSE06 single point with band energies, 2 runs (7 atoms, 100 k-points): 30 min (bands at 3 k-points) and 34 min (bands at 5 k-points) on 16 vCPUs (AMD EPYC).", "Our DFT code, r²SCAN DFPT permittivity and Born charges with their ground state (7 atoms, 49 k-points): 7.0 min on 4 vCPUs (AMD EPYC).", "Our DFT code, r²SCAN DFPT Γ-point phonons with their ground state (7 atoms, 49 k-points): 7.3 min on 16 vCPUs (AMD EPYC).", "pydefect, finite-size charge corrections, 11 runs: 2 to 3 s each on 4 vCPUs, summing to 27 s.", "Its runs, timed or not, include those on the perfect crystal, and any on an element, but not those behind its hull of competing phases."]}}